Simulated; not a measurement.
{"formula": "Zr3Ag2In4", "space_group": "C2/m", "property": "optical response and colour of a metal", "method": {"name": "r²SCAN", "program": "dft", "known_error": "In our tests on 21 metals, its reflectance near 633 nm missed the measured one by 4 percentage points in the median, but by 19 to 28 in copper, TiN and AuAl₂, and in an earlier test by 38 in VN."}, "notes": ["The spectrum is that of independent particles, without local fields or spin–orbit coupling. The free electrons' damping isn't calculated, but taken as 0.1 eV. The transitions between bands are smeared by 0.1 eV, and their lifetimes, which would smooth peaks and dips, are left out.", "A reflectance is a flat surface's at normal incidence, and the colour is that of its mirror reflection in daylight. They and ε are means over polarisations. The film is free-standing and has that mean ε, and the sunlight is AM1.5G. The sphere is far smaller than the wavelength, and a value for a range is a mean over photon energy. The dip is the lowest clear local minimum from 390 to 750 nm, and its place is only rough.", "r²SCAN puts the filled d bands of Ag too high, so any transitions from them begin too low, in a true metal by some tenths of an eV.", "The lowest plasmon is taken as the first energy at which ε₁ rises through zero with an ε₂ under 2, or under 5 if that zero is sharp. The strongest peak of energy loss can lie far higher. Over 8 eV ε₁ often grazes zero, so the plasmon can be many eV wide, and another zero could have counted. Its energy hasn't been tested against measurement."], "structure": {"cell": {"a": 10.476, "b": 4.756, "c": 8.839, "beta": 120.48}, "sites": [["Zr", "2a", 0, 0, 0], ["Zr", "4i", 0.3355, 0, 0.3318], ["Ag", "4i", 0.3922, 0, 0.7217], ["In", "4i", 0.0663, 0, 0.3942], ["In", "4i", 0.287, 0, 0.9444]], "relaxed_in": "r²SCAN", "starting_structure": "a calculated one from the Alexandria database"}, "values": {"unscreened_plasma_energy_of_free_electrons_eV": 3.02, "least_unscreened_plasma_energy_over_polarisations_eV": 2.15, "polarisation_of_plasmon_and_onset": "in the direction in which the crystal conducts best", "lowest_plasmon_eV": 13.33, "interband_onset_eV": null, "reflectance_percent": {"450 nm": 45, "550 nm": 44, "633 nm": 47, "650 nm": 48}, "permittivity_at_633_nm": {"ε1": 3.4, "ε2": 16}, "dip_in_reflectance": {"wavelength_nm": 520, "reflectance_percent": 43}, "interband_ε2": {"0.5 eV": 33, "0.75 eV": 28, "1 eV": 31, "1.25 eV": 27, "1.5 eV": 22, "2 eV": 16, "3 eV": 16, "5 eV": 12}, "colour_CIELAB": {"L*": 72, "a*": 3, "b*": 0, "C*": 3}, "sunlight_absorbed_by_an_opaque_piece_percent": 48, "daylight_through_a_10_nm_film_percent": 30, "width_of_hyperbolic_range_eV": 0.0, "absorption_of_a_small_sphere_in_water_um2_per_um3": {"400 to 700 nm": 13, "700 to 1350 nm": 5.4}, "mean_interband_ε2_from_800_to_2500_nm": 28}, "ground_state": {"method": "r²SCAN", "program": "dft", "energy_above_hull_meV_per_atom": 63, "magnetic_order": "none"}, "notes_on_the_results": {"notes": ["The free electrons' plasma energy is 3.02 eV (4.2 at 52° from a, 2.2 along b and 2.1 at 22° from c). The plasmon is given for light polarised in the direction in which the crystal conducts best. That polarisation's ε₁ first rises through zero at 1.63 eV, but with an ε₂ of 16 that is too damped to count as a plasmon. The lowest zero that is sharp, or has little loss, is the plasmon at 13.33 eV.", "Up to 8 eV, the mean ε₂ of the transitions between bands has a local peak of 18 at 3.7 eV. For light polarised in the direction in which the crystal conducts best, the ε₂ of the transitions between bands is already over 1 at 0.3 eV, the lowest energy that is looked at, so no onset is given. A clear window, in which it stays under 1 just above the plasmon, is looked for only where the plasmon lies under 5 eV.", "The absorption of a small sphere of it in water has no strong, clear peak between 0.5 and 5 eV, but rises to 44 μm² per μm³ by 5 eV. The sphere's plasmon needs ε₁ near −3.5 and a small ε₂.", "From 0.34 eV to 1.63 eV, ε₁ is negative for one polarisation and positive for another, and that is the widest of several such stretches. But to count as hyperbolic it has to be larger in size than ε₂ in both, and no such range is 0.05 eV wide. Within that stretch it comes nearest at 0.65 eV, where ε is −27 + 36i at 53° from a and 20 + 28i at 23° from c."]}, "run_times": {"this_property": ["r²SCAN single point with independent-particle optics (9 atoms, 324 k-points, 134 bands, k·p interpolation between the k-points): 2.7 min on 4 vCPUs (AMD EPYC)."]}}